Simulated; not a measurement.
{"formula": "SrSc2F8", "space_group": "C2/m", "property": "point defect", "of": {"defect": "La on Sr's site"}, "method": {"name": "HSE06 supercell at one k-point, with the atoms held where r²SCAN left them after a search in PBEsol, and corrected for its size", "program": "VASP 6.6.1, with our DFT code for the band gap and the permittivities, and pydefect 0.10.1 for the correction"}, "notes": ["Charges from +1 to −1 were calculated, in a supercell of 66 atoms whose images lie 9.5 Å apart. There, at one mean-value k-point, away from Γ, VASP relaxed ten defect structures with PBEsol, and then, with r²SCAN, the best at each charge that the defect held. A relaxation stops, often at its first step in the second functional, once it is predicted to gain under 4 meV more in the first or 8 meV in the second, and that gain is counted. One that runs out of steps may have up to 50 meV left. The size correction (after Kumagai and Oba) uses a static permittivity of 10.9 to 13.7 by axis.", "Only the nearest neighbours are listed, so longer bonds may be left out.", "The remaining notes are on the crystal's structure and ground state.", "The gap of a halide in r²SCAN is typically 25 to 35% too narrow, by our tests."], "caution": "Some of these results are doubtful; see the notes after them.", "structure": {"cell": {"a": 6.547, "b": 9.784, "c": 4.026, "beta": 100.07}, "sites": [["Sr", "2a", 0, 0, 0], ["Sc", "4h", 0, 0.3237, 0.5], ["F", "4g", 0, 0.2593, 0], ["F", "4i", 0.3928, 0, 0.2216], ["F", "8j", 0.1894, 0.1388, 0.5674]], "relaxed_in": "r²SCAN", "starting_structure": "a calculated one from the Alexandria database"}, "values": {"host_band_gap_eV": 8.1, "stable_charges": null, "transition_levels": [{"charges": "+1/0", "above_valence_band_eV": null, "below_conduction_band_eV": null}]}, "ground_state": {"method": "r²SCAN", "program": "our DFT code", "energy_above_hull_meV_per_atom": 13, "magnetic_order": "none"}, "notes_on_the_results": {"notes": ["VASP then ran HSE06 on two of the defect's structures and on the perfect cell, with the atoms held. Those are the states that were stable in r²SCAN or might become so, with any other spin that lay lowest in PBEsol but that neither of the two could hold, and the hybrid hasn't tested any other charge. The valence-band top is the perfect cell's highest level, moved by r²SCAN's step from its k-point to the true top, and the gap of 8.1 eV is HSE06's by our DFT code.", "The study in r²SCAN has these doubts. At a charge of 0 the electron settles on La, whose empty 4f levels r²SCAN puts too low, so that charge's energy and levels aren't settled. The hybrid ran only on its structures, so a level beside a charge of 0 isn't settled here either.", "As the Fermi level rises through the gap, the defect's charge seems to go from +1 to 0. (+1/0) isn't settled: at a charge of 0, the study in r²SCAN, with self-interaction taken out, traps its electron, and the hybrid binds it less than that study does, and by under 0.6 eV if at all, on a structure from that study. It isn't known whether the defect can turn negative.", "Counting from the valence-band top, the study from r²SCAN's energies, in the same gap, has (+1/0) at 6.50 eV. That study's energy at a charge of 0 isn't plain r²SCAN's, whose self-interaction tends to spread a carrier. The trapped electron's energy is taken from its orbital, as calculated in the same structure without that carrier. Not all of that study's levels are settled.", "At a charge of +1, it has 12 F at 2.48 to 2.69 Å, where Sr had 12 F at 2.54 to 2.76 Å.", "With self-interaction taken out, the study in r²SCAN traps an electron 1.60 eV from the conduction-band bottom, at a charge of 0. Methods can differ by half an eV or more on such a carrier, even on one structure.", "Where La has a partly filled d or f shell, its levels are less sure, since its structures and spins come from semilocal functionals, and a hybrid too can misplace such a shell. At a charge of −1 the extra electrons spread widely from each of the search's usual starting structures that settled in PBEsol, whose conduction band lies too low. A DX centre isn't ruled out.", "These further numbers aren't settled. A state at a charge of 0 isn't counted, since a carrier is bound less than in r²SCAN with its self-interaction taken out. If it is counted, then by HSE06's own states, at +1 and 0, (+1/0) lies 0.43 eV inside the conduction band.", "No starting structure put a second electron into the first one's distortion, so a state with two may lie lower than any here, which would deepen its level or add one.", "HSE06 often makes so wide a gap too narrow, by a few tenths of an eV or, in the widest, by over 2 eV, so levels may lie further from one edge or both than is given, and one just inside the true gap may be missed."], "on_the_method": {"known_error": "Twenty donors' levels were 0.13 eV from measured ones on average, but the eight deeper than 0.1 eV were 0.3 off and the worst 1.2."}}, "run_times": {"this_property": ["Our DFT code, r²SCAN single point (11 atoms, 80 k-points): 13 s on 4 vCPUs (Intel Xeon).", "Our DFT code, HSE06 single point with band energies (11 atoms, 45 k-points, bands at 3 k-points): 24 s on 16 vCPUs (AMD EPYC).", "Our DFT code, r²SCAN single point with band energies (11 atoms, 175 k-points, bands at 4 k-points): 20 s on 4 vCPUs (Intel Xeon).", "Our DFT code, r²SCAN DFPT Γ-point phonons, permittivity and Born charges with their ground state (11 atoms, 80 k-points, further k-points of its own for the field's response): 18 s on 16 vCPUs (AMD EPYC).", "pydefect, finite-size charge corrections, 19 runs: 2 to 3 s each on 4 vCPUs, summing to 46 s.", "Its runs, timed or not, include those on the perfect crystal, and the semilocal search for the defect's structures."]}}